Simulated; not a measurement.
{"formula": "TlAg2MnS4", "space_group": "I-42m", "property": "relaxed structure and formation energy", "method": {"name": "r²SCAN", "program": "our DFT code", "known_error": "On magnetic metals in our tests, it missed measured formation enthalpies by 0.08 eV per atom and volumes by 2% on average. Its competing phases and elements may have used any of our builds. Put on one zero, their energies agreed within 0.13 meV per atom in nine of ten, but about one magnetic run in fifty ended in another state."}, "notes": ["The values with spin–orbit coupling rest on a further run, with no atom moved and the spins started along c. All the others leave it out. In our tests on six compounds, our DFT code and VASP differed by 0.01 eV per atom on average in the coupling's effect on the formation energy.", "The hull is built from a list of measured and predicted phases of these elements, in the same method. Most of those were relaxed by a learned potential and then loosely by DFT, which in a few left the potential's cell as it was.", "In our tests the cohesive energies of 22 transition metals missed by 0.4 eV per atom on average, and a compound carries its elements' errors in proportion.", "Without spin–orbit coupling, which lowers free atoms of Tl, Pb, Bi and Po, the cohesive energy is too high.", "The states at the Fermi level are averaged over about 0.1 eV.", "Our list of phases has no other structure of this formula, so none was compared.", "Without a U, r²SCAN can turn an insulating sulfide or selenide with moments into a metal, as r²SCAN did GaV₄S₈ in our tests, though most such metals had no gap in HSE06 either.", "r²SCAN can give a metal moments that are too large, or that the real one lacks, and can choose the wrong order."], "values": {"formation_energy_eV_per_atom": -0.33, "energy_above_hull_meV_per_atom": 108, "cohesive_energy_eV_per_atom": 3.19, "band_gap_eV": 0.0, "states_at_fermi_level_per_eV_per_atom": 0.25, "unenhanced_sommerfeld_coefficient_mJ_per_K2_per_mol_of_atoms": 0.59, "density_g_per_cm3": 5.39, "volume_Å3_per_atom": 23.25, "magnetic_order": "ferromagnetic", "kind_of_order_is_decided_in_this_method": true, "net_moment_μB_per_formula_unit": 2.0, "formation_energy_with_spin_orbit_eV_per_atom": -0.313, "band_gap_with_spin_orbit_eV": 0.0, "states_at_fermi_level_with_spin_orbit_per_eV_per_atom": 0.26, "dimensions_of_bonding": 3, "is_polar": false, "nearest_neighbours_Å": {"Mn–S": 2.15, "Ag–S": 2.53, "Tl–S": 2.98}, "neighbours": {"Tl": "4 S at 2.98 Å [TlS₄, with angles of 100 and 130°]", "Ag": "4 S at 2.53 Å [AgS₄, with angles of 101 and 128°]", "Mn": "4 S at 2.15 Å [MnS₄ tetrahedron]", "S": "1 Mn at 2.15 Å, 2 Ag at 2.53 Å and 1 Tl at 2.98 Å"}, "shortest_distances_of_other_pairs_Å": {"Tl–Ag": 3.93, "Ag–Mn": 3.93}, "lowest_mixture_of_other_formulas": [{"formula": "Tl2Ag4S3", "space_group": "Pmmn", "share_of_atoms": 0.506, "formation_energy_eV_per_atom": -0.256, "structure_is_by_analogy": true}, {"formula": "MnS2", "space_group": "P-3m1", "share_of_atoms": 0.375, "formation_energy_eV_per_atom": -0.782, "structure_is_by_analogy": true}, {"formula": "AgS2", "space_group": "Pa-3", "share_of_atoms": 0.075, "formation_energy_eV_per_atom": -0.08, "structure_is_by_analogy": true}, {"formula": "Tl2S5", "space_group": "P2_12_12_1", "share_of_atoms": 0.044, "formation_energy_eV_per_atom": -0.201, "structure_is_from": "the Materials Project"}], "energy_above_that_mixture_meV_per_atom": 108}, "structure": {"cell": {"a": 6.291, "c": 9.399}, "sites": [["Tl", "2a", 0, 0, 0], ["Ag", "4d", 0, 0.5, 0.25], ["Mn", "2b", 0, 0, 0.5], ["S", "8i", 0.1966, 0.1966, 0.3668]], "relaxed_in": "r²SCAN", "before_relaxation": {"source": "a calculated one from the Alexandria database", "space_group": "I-42m", "cell": {"a": 6.23, "c": 9.857}, "sites": [["Tl", "2a", 0, 0, 0], ["Ag", "4d", 0, 0.5, 0.25], ["Mn", "2b", 0, 0, 0.5], ["S", "8i", 0.1958, 0.1958, 0.3716]]}}, "notes_on_the_results": {"notes": ["DFT reaches this structure both by itself and after a learned potential has taken the relaxation's first steps. No distortion of lower symmetry was looked for, except any that an order of spins or orbitals brings, so the crystal may be unstable against one.", "Through its 4 S, Tl shares corners with 8 Ag and 4 Mn. Through its 4 S, Ag shares corners with 4 Tl, 4 Ag (Ag–S–Ag 123°) and 4 Mn. Through its 4 S, Mn shares corners with 4 Tl and 8 Ag.", "The formation energy is relative to hcp Tl, fcc Ag, antiferromagnetic δ-Mn (lower in r²SCAN than its usual form) and orthorhombic S₈.", "It has no gap, as the valence and conduction bands overlap, by at least 0.47 eV.", "With spin–orbit coupling it has no gap, as the valence and conduction bands, of both spins together, overlap by at least 0.46 eV. Without it there is none, as they overlap by at least 0.47 eV. The two overlaps come from different k-points, so a change in them needn't all be the coupling's."]}, "run_times": {"relaxation_and_ground_state": ["The learned potential PET-OMat, first guess at the structure, which DFT may not use (8 atoms): 12 s on 4 vCPUs (AMD EPYC).", "Our DFT code, r²SCAN single point, 11 runs: from 13 s (8 atoms, 75 k-points, spin-polarised) to 43 s (16 atoms, 100 k-points, spin-polarised, light settings) on 4 vCPUs (Intel Xeon), summing to 4.5 min.", "Our DFT code, r²SCAN single point, 5 runs (spin-polarised, light settings): from 12 s (16 atoms, 108 k-points) to 98 s (32 atoms, 128 k-points) on 16 vCPUs, summing to 2.8 min.", "Our DFT code, r²SCAN relaxation, 9 runs (spin-polarised): from 14 s (8 atoms, 192 k-points, 8 steps) to 54 s (16 atoms, 108 k-points, 8 steps) on 16 vCPUs (Intel Xeon), summing to 5.0 min.", "Our DFT code, r²SCAN relaxation (8 atoms, 75 k-points, spin-polarised, 5 steps): 24 s on 4 vCPUs (Intel Xeon).", "Our DFT code, r²SCAN single point with band energies, 3 runs (8 atoms, 8×8×8 k-mesh, spin-polarised): from 14 s (bands at 15 k-points) to 25 s (bands at 350 k-points) on 16 vCPUs (Intel Xeon), summing to 62 s.", "Our DFT code, r²SCAN single point with band energies, 2 runs (8 atoms, 8×8×8 k-mesh, spin-polarised): 37 s (bands at 11 k-points) and 43 s (bands at 8 k-points) on 4 vCPUs (Intel Xeon).", "Our DFT code, r²SCAN single point with density of states (8 atoms, 5×5×5 k-mesh, 10×10×10 k-mesh for the density of states, spin-polarised): 17 s on 16 vCPUs (Intel Xeon).", "Our DFT code, r²SCAN+SOC single point with density of states (8 atoms, 5×5×5 k-mesh, 10×10×10 k-mesh for the density of states): 55 s on 16 vCPUs (Intel Xeon).", "Our DFT code, r²SCAN+SOC single point with band energies (8 atoms, 5×5×5 k-mesh, bands at 15 k-points): 14 s on 16 vCPUs (Intel Xeon).", "Together these used 3.2 vCPU-hours."]}}